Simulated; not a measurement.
{"formula": "KTa3O6(TeO3)2", "space_group": "Pbcm", "property": "refractive index and optical absorption", "method": {"name": "r²SCAN by independent particles, moved to HSE06's gap, without excitons, local fields, phonons or spin–orbit coupling", "program": "dft", "known_error": "In our tests on 54 crystals with direct gaps over 1.2 eV, it missed the refractive index measured below the gap by 3% on average, while Abbe numbers were about a quarter too high, and absorption near the edge was often only half the measured."}, "notes": ["If p, d or f levels of Te form a band edge, spin–orbit coupling mixes them, which can brighten a weak or forbidden transition, though not one that parity forbids, and can shrink the spread between polarisations.", "The onsets share the error of HSE06's gap. In our tests on 35 oxides of early transition metals to which it gave over 4 eV, HSE06's gap was always wider than the measured one, mostly an edge of absorption, by 1.0 eV on average.", "Coordinates of k are in the reciprocal axes of the conventional cell.", "The remaining notes are on the crystal's structure and ground state.", "In a wide-gap oxide of Ti, V, Nb, Ta, Mo or W, the gap in r²SCAN is typically 0 to 15% below the measured edge of absorption, by our tests."], "values": {"refractive_index_at_long_wavelengths": 2.04, "electronic_permittivity": 4.18, "refractive_index_at_589_nm": 2.1, "refractive_index_at_589_nm_by_polarisation": {"along a": 2.14, "along b": 2.02, "along c": 2.13}, "birefringence_at_long_wavelengths": 0.102, "birefringence_at_589_nm": 0.113, "abbe_number": 27, "onset_of_direct_absorption_at_1_per_μm_eV": 4.87, "onset_above_band_gap_eV": 0.47, "onset_of_direct_absorption_at_10_per_μm_eV": 5.25, "direct_absorption_at_589_nm_per_μm": 0, "efficiency_of_an_ideal_solar_cell_0.5_μm_thick_by_direct_absorption_percent": 0.0}, "structure": {"cell": {"a": 3.942, "b": 15.01, "c": 17.519}, "sites": [["K", "4d", 0.2217, 0.0717, 0.25], ["Ta", "4d", 0.2549, 0.794, 0.25], ["Ta", "8e", 0.2518, 0.65, 0.0695], ["Te", "8e", 0.3779, 0.0861, 0.5976], ["O", "4c", 0.7082, 0.25, 0], ["O", "4d", 0.2171, 0.3017, 0.25], ["O", "8e", 0.2181, 0.1451, 0.0673], ["O", "8e", 0.283, 0.5668, 0.5234], ["O", "8e", 0.2886, 0.6033, 0.6737], ["O", "8e", 0.2887, 0.7077, 0.1682], ["O", "8e", 0.297, 0.5314, 0.1295]], "relaxed_in": "r²SCAN", "starting_structure": "a calculated one from the Materials Project"}, "ground_state": {"method": "r²SCAN", "program": "dft", "energy_above_hull_meV_per_atom": 0, "magnetic_order": "none"}, "notes_on_the_results": {"notes": ["Every transition is moved up by 0.98 eV, which makes the least direct gap 4.50 eV, as in HSE06. The band gap in HSE06 is 4.40 eV, and without phonons nothing is absorbed between the two.", "The transition across r²SCAN's least direct gap, at the zone-boundary point k = (0.5, 0, 0), is weak: its Kane energy 2|p|²/m is 0.03 eV, as a mean over polarisations (0.09 along a, 0.00 along b and 0.00 along c). That is summed over the 4 transitions within about 0.03 eV of the lowest. The first transition at that point whose mean Kane energy is 1 eV or more lies 1.02 eV higher.", "Direct absorption that is under 1 per μm, but can still matter in a thick piece, begins at the least direct gap of 4.50 eV.", "Some polarisation reaches 1 per μm at 4.64 eV, and at 4.95 eV all of them do, a spread of 0.31 eV. By axis, it is first reached at 4.64 eV along a, 4.83 eV along b and 4.89 eV along c.", "Up to 12 eV, the mean ε₂, smoothed by 0.1 eV, has peaks of 6.7 at 7.0 eV and 3.5 at 10.8 eV.", "Spin–orbit coupling, which is left out, narrows the band gap by 0.07 eV, but hardly changes the least direct one."]}, "run_times": {"this_property": ["HSE06 single point with band energies (72 atoms, 6 k-points, bands at 7 k-points): 75 s on 32 vCPUs (Intel Xeon).", "r²SCAN single point with independent-particle optics (72 atoms, 16 k-points, 4-point k-mesh for the optics, 582 bands, k·p interpolation between the k-points): 4.7 min on 16 vCPUs (Intel Xeon).", "r²SCAN single point with independent-particle optics (72 atoms, 16 k-points, 1 k-point for the optics, 184 empty bands): 57 s on 16 vCPUs (AMD EPYC).", "Together these used 2.2 vCPU-hours."]}}